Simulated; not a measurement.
{"formula": "ScAm2NbO7", "space_group": "Imma", "property": "relaxed structure and formation energy", "method": {"name": "r²SCAN", "program": "dft", "known_error": "On compounds of Pa to Cm in our tests, with or without rVV10, it missed over 50 measured formation enthalpies by 0.07 to 0.08 eV per atom and 147 volumes by 2.2% on average."}, "notes": ["DFT took every step of the relaxation. No distortion of lower symmetry was looked for, except any that an order of spins or orbitals brings, so the crystal may be unstable against one.", "The values with spin–orbit coupling rest on a further run, with no atom moved and the spins started along c. All the others leave it out. With Pa to Cm we haven't tested the coupling's effect on the formation energy against measurement, and it can differ much between functionals and between programs.", "The hull is built from a list of measured and predicted phases of these elements, in the same method. Most of those were relaxed by a learned potential and then loosely by DFT, which in a few left the potential's cell as it was.", "In our tests the cohesive energies of 22 transition metals missed by 0.4 eV per atom on average, and a compound carries its elements' errors in proportion.", "In our tests the cohesive energies of Th to Cm missed by up to 1 eV per atom.", "The density takes Am's mass number as 243.", "A label such as Am1 counts that element's sites, in the structure's order.", "Our list of phases has no other structure of this formula, so none was compared.", "Nearly all the compounds of Am from which the hull is built are copies of like elements' compounds, so a missing competing phase is likelier than usual.", "A partly filled 5f shell has several states in r²SCAN, and a calculation can end in one that is up to 0.1 eV per atom above the lowest, with another gap and another ranking of the magnetic orders. In our tests against measurement, r²SCAN bound trivalent americium too weakly, by about 0.8 eV for each Am atom, and tetravalent by 0.4. So it can make americium divalent where it really isn't.", "The moments on americium are the spins alone, without the orbital moment. In trivalent americium, the usual kind, the orbital moment cancels the spin, so americium may really have no moment.", "Americium has no stable isotope, so this crystal is radioactive.", "Its two gaps alone don't show whether spin–orbit coupling has inverted the bands.", "r²SCAN can choose the wrong magnetic order, or give one to a crystal that really has none."], "structure": {"cell": {"a": 7.359, "b": 7.514, "c": 10.501}, "sites": [["Sc", "4c", 0.25, 0.25, 0.25], ["Am", "4a", 0, 0, 0], ["Am", "4d", 0.25, 0.25, 0.75], ["Nb", "4b", 0, 0, 0.5], ["O", "4e", 0, 0.25, 0.1523], ["O", "4e", 0, 0.25, 0.5669], ["O", "4e", 0, 0.25, 0.8715], ["O", "16j", 0.1982, 0.0352, 0.3755]], "relaxed_in": "r²SCAN", "before_relaxation": {"source": "a guess, made by putting other elements into another crystal's structure, with its cell estimated from like compounds, by learned potentials and a fit to DFT's volumes", "space_group": "Imma", "cell": {"a": 7.391, "b": 7.492, "c": 10.545}, "sites": [["Sc", "4c", 0.25, 0.25, 0.25], ["Am", "4a", 0, 0, 0], ["Am", "4d", 0.25, 0.25, 0.75], ["Nb", "4b", 0, 0, 0.5], ["O", "4e", 0, 0.25, 0.1567], ["O", "4e", 0, 0.25, 0.5709], ["O", "4e", 0, 0.25, 0.8726], ["O", "16j", 0.1977, 0.0358, 0.3756]]}}, "values": {"formation_energy_eV_per_atom": -3.355, "energy_above_hull_meV_per_atom": 3, "cohesive_energy_eV_per_atom": 6.53, "band_gap_eV": 0.3, "gap_is_direct": false, "least_direct_gap_eV": 0.34, "density_g_per_cm3": 8.42, "volume_Å3_per_atom": 13.2, "magnetic_order": "ferromagnetic", "kind_of_order_is_decided_in_this_method": true, "net_moment_μB_per_formula_unit": 12.0, "formation_energy_with_spin_orbit_eV_per_atom": -3.375, "band_gap_with_spin_orbit_eV": 0.29, "dimensions_of_bonding": 3, "is_polar": false, "nearest_neighbours_Å": {"Nb–O": 1.98, "Sc–O": 2.11, "Am–O": 2.24}, "neighbours": {"Sc": "6 O (2 at 2.11 and 4 at 2.12 Å) [ScO₆ octahedron, angles 81 to 99°]", "Am1": "8 O (2 at 2.31, 2 at 2.47 and 4 at 2.59 Å) [distorted AmO₈ cube]", "Am2": "8 O (2 at 2.24, 4 at 2.54 and 2 at 2.66 Å, the nearest two 180° apart)", "Nb": "6 O (4 at 1.98 and 2 at 2.01 Å) [NbO₆ octahedron, angles 84 to 96°]", "O1": "2 Sc at 2.11 Å (122° apart) and 2 Am at 2.47 Å", "O2": "2 Nb at 2.01 Å (139° apart) and 2 Am at 2.66 Å", "O3": "4 Am (2 at 2.24 and 2 at 2.31 Å)", "O4": "1 Nb at 1.98 Å, 1 Sc at 2.12 Å (Nb–O–Sc 130°) and 2 Am at 2.54 and 2.59 Å"}, "shortest_distances_of_other_pairs_Å": {"Sc–Sc": 3.68, "Am–Am": 3.68, "Am–Nb": 3.68, "Sc–Am": 3.72, "Sc–Nb": 3.72, "Nb–Nb": 3.76}, "lowest_mixture_of_other_formulas": [{"formula": "Am3NbO7", "space_group": "Cmcm", "share_of_atoms": 0.5, "formation_energy_eV_per_atom": -3.226, "structure_is_by_analogy": true}, {"formula": "AmNbO4", "space_group": "C2/c", "share_of_atoms": 0.273, "formation_energy_eV_per_atom": -3.183, "structure_is_by_analogy": true}, {"formula": "Sc2O3", "space_group": "Ia-3", "share_of_atoms": 0.227, "formation_energy_eV_per_atom": -3.857, "structure_is_from": "the Materials Project"}], "energy_above_that_mixture_meV_per_atom": 3}, "notes_on_the_results": {"notes": ["Through its 6 O, Sc shares edges with 6 Am, and corners with 2 Sc (Sc–O–Sc 122°) and 4 Nb. Through its 8 O, Am1 shares edges with 4 Sc, 6 Am and 2 Nb. Through its 8 O, Am2 shares edges with 2 Sc, 6 Am and 4 Nb. Through its 6 O, Nb shares edges with 6 Am, and corners with 4 Sc and 2 Nb (Nb–O–Nb 139°).", "The formation energy is relative to hcp Sc (ferromagnetic in r²SCAN, unlike the real metal; the moments lower that metal by about 40 meV per Sc atom), distorted double hcp Am (antiferromagnetic in r²SCAN, unlike the real metal), bcc Nb and O₂ molecules.", "The relaxed crystal is itself among the listed phases, one built by analogy with a form of Nd₂ScNbO₇.", "The band gap is indirect, from Γ to the zone-boundary point k = (0.5, 0, 0.5). Both edges of the gap belong to the majority spin. The least direct gap within one spin lies at Γ. r²SCAN puts the filled 5f levels of americium too high and the empty ones too low, so the real gap may be much wider than r²SCAN's, as it was by 1.5 to 2 eV in our tests of three dioxides. Here k is in the reciprocal axes of the conventional cell."]}, "run_times": {"relaxation_and_ground_state": ["r²SCAN single point, 2 runs (22 atoms, spin-polarised): 75 s (3×3×3 k-mesh) and 80 s (4×4×4 k-mesh, light settings) on 4 vCPUs (Intel Xeon).", "r²SCAN single point, 16 runs (spin-polarised): from 15 s (22 atoms, 72 k-points, light settings) to 3.6 min (44 atoms, 64 k-points) on 16 vCPUs (Intel Xeon), summing to 17 min.", "r²SCAN relaxation, 2 runs (22 atoms, spin-polarised): 75 s (128 k-points, 4 steps) and 2.3 min (72 k-points, 7 steps) on 16 vCPUs.", "r²SCAN single point with band energies, 3 runs (22 atoms, spin-polarised): from 35 s (48 k-points, bands at 15 k-points) to 1.7 min (128 k-points, bands at 20 k-points) on 16 vCPUs (Intel Xeon), summing to 3.6 min.", "r²SCAN+SOC single point with band energies, 2 runs (22 atoms, 48 k-points): 3.9 min (bands at 15 k-points) and 9.7 min (with a search for the band edges over many further k-points) on 16 vCPUs (Intel Xeon).", "Together these used 10 vCPU-hours."]}}